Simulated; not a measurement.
{"formula": "VOCl", "space_group": "Pmmn", "property": "a magnetic insulator's quasiparticle gap, and each spin's band edges", "method": {"name": "spin-polarised G₀W₀, starting from the crystal as relaxed in r²SCAN+U+rVV10 (U = 1 eV on V)", "program": "VASP 6.6.1; our DFT code", "settings": {"start": "r²SCAN+U"}, "as_run": ["G₀W₀ from r²SCAN+U, by VASP, on its structure and magnetic order from r²SCAN+U+rVV10, with the screening's full dependence on frequency and without spin–orbit coupling or phonons. The start has a U of 1 eV on V, on which the result depends. G₀W₀'s self-energy takes that term's place.", "The shifts are those of like states in self-consistent r²SCAN+U, at the edges' k-points and others near them in energy. That run has a U of 4 eV, starts from the collinear filling of the d orbitals, and tries no other."], "by_quantity": ["band gap, least direct gap: G₀W₀ from r²SCAN+U", "band gap: G₀W₀ from r²SCAN+U with spin–orbit coupling"], "spin_orbit_shift_from": {"band gap": "r²SCAN+U"}, "in_general": "One step of many-body perturbation theory corrects each spin's band edges, in the ground state's magnetic order. Multiplets and phonons are left out, as is spin–orbit coupling unless named. Against 15 magnets' measured, mostly optical gaps, G₀W₀ from r²SCAN missed by 0.35 eV on average. From HSE06 it was near for Mn²⁺, and otherwise 0.8–1.8 eV too wide. In one more, nearly gapless in r²SCAN, both were far too narrow. VASP calculates every self-energy. Our own scripts extrapolate its results in mesh and basis, carry the basis's effect from state to state by a fit, interpolate between k-points, and add spin–orbit shifts from r²SCAN+U, or else PBEsol+U.", "caveats": ["In tests on several magnets, a second GW code with other pseudopotentials gave gaps up to 0.6 eV wider or narrower, which the stated numerical error doesn't cover."]}, "caution": "Some of these results are doubtful; see the notes after them.", "structure": {"origin_choice": 2, "cell": {"a": 3.31, "b": 3.753, "c": 7.917}, "sites": [["V", "2a", 0.25, 0.25, 0.1166], ["O", "2b", 0.25, 0.75, 0.0457], ["Cl", "2b", 0.25, 0.75, 0.6687]], "relaxed_in": "r²SCAN+U+rVV10 (U = 1 eV on V)", "starting_structure": "a measured one from the Crystallography Open Database"}, "values": {"band_gap_by_G₀W₀_from_r²SCAN+U_in_eV": 2.54, "least_direct_gap_within_one_spin_by_G₀W₀_from_r²SCAN+U_in_eV": 2.6, "splitting_of_the_conduction_edge_between_the_spins_by_G₀W₀_from_r²SCAN+U_in_eV": 0, "splitting_of_the_valence_edge_between_the_spins_by_G₀W₀_from_r²SCAN+U_in_eV": 0, "edges_in_opposite_spins_by_G₀W₀_from_r²SCAN+U": false, "band_gap_of_the_r²SCAN+U_run_from_which_G₀W₀_starts_in_eV": 1.49, "margin_from_the_conduction_edge_up_to_the_lowest_empty_d_level_by_G₀W₀_from_r²SCAN+U_in_eV": 0, "band_gap_by_G₀W₀_from_r²SCAN+U_with_spin–orbit_coupling_in_eV": 2.53, "splitting_of_the_conduction_edge_between_the_spins_by_G₀W₀_from_r²SCAN+U_with_spin–orbit_coupling_in_eV": 0, "margin_from_the_conduction_edge_up_to_the_lowest_empty_d_level_by_G₀W₀_from_r²SCAN+U_with_spin–orbit_coupling_in_eV": 0}, "notes_on_the_results": {"notes": ["G₀W₀ from r²SCAN+U, by VASP, on its structure and magnetic order from r²SCAN+U+rVV10, with the screening's full dependence on frequency and without spin–orbit coupling or phonons. The start has a U of 1 eV on V, on which the result depends. G₀W₀'s self-energy takes that term's place.", "Band gap by G₀W₀: 2.54 eV, indirect. The least direct gap is 2.60 eV. That is in the zone of the magnetic cell, which is twice as large as the crystal's primitive cell and folds its bands.", "By their charge within the atoms' spheres, at the nearest k-points that were calculated, the states at the top are 70% V d, and those at the bottom 78% V d. In these runs r²SCAN+U's own gap is 1.49 eV. The electrons' permittivity ε∞, in the RPA on r²SCAN+U's orbitals, is 3.9 on the finest mesh. The quasiparticles' weights Z are 0.71 at the top and 0.71 at the bottom.", "Convergence: meshes of 8 and 12 k-points, with the screening and the empty bands cut off at 100 eV, put the two edge states 2.79 eV apart. Extrapolating the mesh changes that by −0.05 eV, and extrapolating the basis by −0.20 eV. These steps are numerical, and only their sum is G₀W₀'s gap. The basis's effect was found on a coarse mesh, in the chemical cell with parallel spins, with cutoffs of up to 400 eV, and carried to these states by a fit on their orbitals. The gap's numerical error is about ±0.20 eV, mostly from the basis.", "With spin–orbit coupling and the spins along c, the gap is 2.53 eV. The shifts are those of like states in self-consistent r²SCAN+U, at the edges' k-points and others near them in energy. That run has a U of 4 eV, starts from the collinear filling of the d orbitals, and tries no other."], "on_the_method": {"caveats": ["Its least direct gap is in the zone of its magnetic cell, which is larger than the crystal's primitive cell and folds its bands, so an indirect gap can appear direct.", "The gap's numerical error is about ±0.20 eV, mostly from the basis."], "uncertainty_of_the_calculation": {"band gap": "0.2 eV"}}}, "run_times": {"this_calculation": ["Our DFT code, r²SCAN+U+rVV10 single point with band energies (12 atoms, 192 k-points, bands at 5 k-points, spin-polarised): 6 s on 16 vCPUs (AMD EPYC)."]}}